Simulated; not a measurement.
{"formula": "Rb2AgCrCl6", "space_group": "Fm-3m", "property": "Bader charges", "method": {"name": "r²SCAN+U+rVV10 (U = 1 eV on Cr), with Bader's analysis of the density", "program": "our DFT code", "known_error": "In our tests on over 100 crystals, our DFT code's and VASP's mean charges of an element differed by 0.01 e in the median, and by about 0.3 e at most, in perchlorates, where our DFT code's match a calculation with all the electrons."}, "notes": ["A Bader charge is not an oxidation state: in a salt it's usually smaller, and in an alloy it also counts how the atoms share the space.", "Our own script averages the atoms' charges, and gives any maximum of the density on a bond between two like atoms of a non-metal or metalloid to those atoms.", "The remaining notes are on the crystal's structure and ground state.", "In our tests on five chlorides and bromides, the gap in r²SCAN with a U was up to 1.5 eV too narrow.", "r²SCAN+U+rVV10 can choose the wrong magnetic order, or give one to a crystal that really has none."], "values": {"mean_charges_e": {"Rb": 0.88, "Ag": 0.7, "Cr": 1.64, "Cl": -0.68}, "mean_basin_volumes_Å3": {"Rb": 27.4, "Ag": 17.5, "Cr": 9.2, "Cl": 28.3}}, "structure": {"cell": {"a": 10.02}, "sites": [["Rb", "8c", 0.25, 0.25, 0.25], ["Ag", "4a", 0, 0, 0], ["Cr", "4b", 0.5, 0.5, 0.5], ["Cl", "24e", 0.2643, 0, 0]], "relaxed_in": "r²SCAN+U+rVV10 (U = 1 eV on Cr)", "starting_structure": "a calculated one from the Alexandria database"}, "ground_state": {"method": "r²SCAN+U+rVV10", "program": "our DFT code", "energy_above_hull_meV_per_atom": 0, "magnetic_order": "antiferromagnetic"}, "run_times": {"this_property": ["Our DFT code, r²SCAN+U+rVV10 single point with Bader charges (20 atoms, 108 k-points, spin-polarised): 17 s on 16 vCPUs (AMD EPYC)."]}}